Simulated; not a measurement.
{"formula": "Na2TiSe3", "space_group": "C2/m", "property": "refractive index and optical absorption", "method": {"name": "r²SCAN by independent particles, moved to HSE06's gap, without excitons, local fields, phonons or spin–orbit coupling", "program": "dft", "known_error": "In our tests on 54 crystals with direct gaps over 1.2 eV, it missed the refractive index measured below the gap by 3% on average, while Abbe numbers were about a quarter too high, and absorption near the edge was often only half the measured."}, "notes": ["The onsets share the error of HSE06's gap. In our tests on 150 semiconductors to which it gave 1 to 4 eV, HSE06 missed the measured gap by 0.3 eV on average, and was up to about 1 eV too narrow in ionic ones."], "caution": "Some of these results are doubtful; see the notes after them.", "values": {"refractive_index_at_long_wavelengths": 2.87, "electronic_permittivity": 8.24, "refractive_index_at_589_nm": 3.95, "refractive_index_at_589_nm_by_polarisation": {"at 9° from a": 4.2, "nearly perpendicular to the ab plane": 3.53, "along b": 4.23}, "birefringence_at_long_wavelengths": 0.357, "birefringence_at_589_nm": 0.707, "abbe_number": null, "onset_of_direct_absorption_at_1_per_μm_eV": 1.87, "onset_above_band_gap_eV": 0.29, "onset_of_direct_absorption_at_10_per_μm_eV": 1.96, "direct_absorption_at_589_nm_per_μm": 41, "efficiency_of_an_ideal_solar_cell_0.5_μm_thick_by_direct_absorption_percent": 21.1}, "structure": {"cell": {"a": 6.75, "b": 11.73, "c": 7.187, "beta": 108.7}, "sites": [["Na", "2a", 0, 0, 0], ["Na", "2d", 0, 0.5, 0.5], ["Na", "4g", 0, 0.3464, 0], ["Ti", "4h", 0, 0.1703, 0.5], ["Se", "4i", 0.2024, 0, 0.7122], ["Se", "8j", 0.2416, 0.1854, 0.2839]], "relaxed_in": "r²SCAN", "starting_structure": "a calculated one from the Alexandria database"}, "ground_state": {"method": "r²SCAN", "program": "dft", "energy_above_hull_meV_per_atom": 0, "magnetic_order": "none"}, "notes_on_the_results": {"notes": ["Every transition is moved up by 0.69 eV, which makes the least direct gap 1.80 eV, as in HSE06. The band gap in HSE06 is 1.58 eV, and without phonons nothing is absorbed between the two.", "The transition across r²SCAN's least direct gap, at Γ, is forbidden or nearly so: its Kane energy 2|p|²/m is under 0.01 eV. The first transition at that point whose mean Kane energy is 1 eV or more lies 2.06 eV higher.", "Some polarisation reaches 1 per μm at 1.85 eV, and at 1.97 eV all of them do, a spread of 0.12 eV. The first polarisation lies at 6° from a and the last perpendicular to the ab plane, 85° apart.", "Up to 9 eV, the mean ε₂, smoothed by 0.1 eV, has peaks of 11 at 2.1 eV, 11 at 4.2 eV and 3.9 at 6.7 eV.", "Light of 589 nm lies above the direct gap, so the index there is the real part of a complex one, which we haven't tested and which can change fast with the wavelength. The mean index doesn't rise from 656 nm to 486, where it is 4.08 and 3.12, so it has no Abbe number.", "Sunlight (AM1.5G) offers 26.2 mA/cm² above the band gap of 1.58 eV, of which a film 500 nm thick on a mirror, with no reflection at its front, absorbs 18.1 by direct transitions. With only the radiative loss of a perfect absorber with that gap, a film's efficiency would be 21.1%.", "Spin–orbit coupling, which is left out, narrows the band gap by 0.08 eV, and may move the onsets by as much.", "The remaining notes are on the crystal's structure and ground state.", "At its size, the gap in r²SCAN is typically 20 to 40% too narrow, by our tests, and can be under half the real one."]}, "run_times": {"this_property": ["HSE06 single point with band energies (12 atoms, 4×4×4 k-mesh, bands at 3 k-points): 22 s on 16 vCPUs (AMD EPYC).", "r²SCAN single point with independent-particle optics (12 atoms, 135 k-points, 139 bands, k·p interpolation between the k-points): 1.9 min on 4 vCPUs (Intel Xeon).", "r²SCAN single point with independent-particle optics (12 atoms, 135 k-points, 1 k-point for the optics, 28 empty bands): 44 s on 4 vCPUs (Intel Xeon).", "Together these used 16 vCPU-minutes."]}}